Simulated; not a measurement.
{"formula": "K2Zr(BO3)2", "space_group": "R-3m", "property": "Seebeck coefficient against doping and temperature", "of": {"carriers": "electrons"}, "method": {"name": "Boltzmann equation at a constant relaxation time, on HSE06's bands with spin–orbit coupling, as our own script fitted them to its levels and r²SCAN's", "program": "The DFT code and BoltzTraP2 26.3.1", "known_error": "In our only tests with gaps over 1 eV in r²SCAN, on three oxides and TiCoSb, whose gaps reach 2.2 eV, it fell short of all 14 measured coefficients, typically by a third."}, "notes": ["BoltzTraP2 interpolated the bands from 76 k-points that symmetry leaves distinct, and misses further points near the edges by about 1 meV.", "Each mass is that of one parabolic band with as many electrons and the same conductivity or Seebeck coefficient.", "The values without an axis are for grains of all orientations side by side.", "While one sign of carrier conducts, the coefficient depends on how the relaxation time changes with energy, and not on its length. The second set of values has scattering in proportion to the density of states, which in doped crystals missed measurements by more, nearly always falling short, and sometimes had the wrong sign.", "The highest power factor is sought among the dopings of 10¹⁷ to 10²¹ per cm³ that give the coefficient the carriers' own sign, and leave the Fermi level within 0.5 eV of the gap.", "Doping only moves the Fermi level in the static crystal's bands, which is crude at 10²¹ per cm³. Phonon drag and polarons are left out, and whether the crystal can be so doped or so heated isn't calculated.", "The remaining notes are on the crystal's structure and ground state.", "The gap in r²SCAN is typically 20 to 30% too narrow, by our tests."], "structure": {"cell": {"a": 5.297, "c": 17.456}, "sites": [["K", "6c", 0, 0, 0.21], ["Zr", "3a", 0, 0, 0], ["B", "6c", 0, 0, 0.404], ["O", "18h", 0.15, 0.85, 0.5955]], "relaxed_in": "r²SCAN", "starting_structure": "a measured one from the Crystallography Open Database"}, "values": {"net_doping_per_cm3": [1e+18, 1e+19, 1e+20, 1e+21], "seebeck_coefficient_microvolt_per_K": {"300 K": [-502, -306, -131, -36], "600 K": [-596, -398, -209, -69], "900 K": [-652, -454, -261, -100]}, "seebeck_coefficient_with_scattering_by_density_of_states_microvolt_per_K": {"300 K": [-448, -254, -90, -6], "600 K": [-538, -340, -154, -22], "900 K": [-589, -391, -199, -40]}, "seebeck_coefficient_by_axis_microvolt_per_K": {"a": {"300 K": [-503, -307, -132, -40], "600 K": [-599, -401, -213, -75], "900 K": [-657, -459, -266, -105]}, "c": {"300 K": [-497, -302, -126, -17], "600 K": [-583, -386, -195, -41], "900 K": [-631, -432, -238, -70]}}, "conductivity_over_relaxation_time_1e18_per_ohm_m_s": {"300 K": [0.026, 0.26, 2.5, 19], "600 K": [0.024, 0.24, 2.3, 18], "900 K": [0.022, 0.22, 2.1, 17]}, "conductivity_over_relaxation_time_by_axis_1e18_per_ohm_m_s": {"a": {"300 K": [0.031, 0.3, 3.0, 24], "600 K": [0.029, 0.29, 2.8, 23], "900 K": [0.026, 0.26, 2.6, 22]}, "c": {"300 K": [0.017, 0.17, 1.6, 9.4], "600 K": [0.015, 0.15, 1.4, 8.5], "900 K": [0.012, 0.12, 1.2, 7.5]}}, "fermi_level_above_the_conduction_band_bottom_eV": {"300 K": [-0.09, -0.02, 0.06, 0.28], "600 K": [-0.23, -0.11, 0.03, 0.27], "900 K": [-0.4, -0.22, -0.03, 0.25]}, "conductivity_mass_in_electron_masses": {"300 K": [1.1, 1.1, 1.1, 1.5], "600 K": [1.2, 1.2, 1.2, 1.5], "900 K": [1.3, 1.3, 1.3, 1.7]}, "seebeck_mass_in_electron_masses": {"300 K": [1.1, 1.1, 1.1, 1.2], "600 K": [1.1, 1.1, 1.1, 1.2], "900 K": [1.1, 1.1, 1.1, 1.2]}, "highest_power_factor_over_relaxation_time_1e10_W_per_m_K2_s": {"300 K": 4.3, "600 K": 12, "900 K": 19}, "doping_at_that_power_factor_per_cm3": {"300 K": 1e+20, "600 K": 3e+20, "900 K": 4e+20}, "seebeck_coefficient_at_that_power_factor_microvolt_per_K": {"300 K": -131, "600 K": -141, "900 K": -152}, "gap_of_these_bands_eV": 5.3}, "ground_state": {"method": "r²SCAN", "program": "dft", "energy_above_hull_meV_per_atom": 0, "magnetic_order": "none"}, "notes_on_the_results": {"notes": ["The bands are r²SCAN's, corrected by a fit to HSE06's own levels at 44 k-points. Near the edges the fit misses a point that is left out of it by about 1 meV, on average.", "The bands have a gap of 5.30 eV, against a gap of 4.14 eV in r²SCAN with spin–orbit coupling.", "Within 0.3 eV of their bottom, the conduction bands have minima at Γ (one valley)."]}, "run_times": {"this_property": ["r²SCAN+SOC single point with band energies, 3 runs (11 atoms, 108 k-points): from 6 s (bands at 10 k-points) to 11 s (bands at 64 k-points) on 16 vCPUs (AMD EPYC), summing to 25 s.", "Gaussian-process model of a hybrid's correction to the bands, 3 runs: 1 s each on 4 vCPUs (Intel Xeon), summing to 3 s.", "HSE06+SOC single point with band energies, 2 runs (11 atoms, 50 k-points, light settings): 71 s (bands at 19 k-points) and 75 s (bands at 15 k-points) on 16 vCPUs (AMD EPYC).", "BoltzTraP2, band interpolation and Boltzmann transport (11 atoms, 7 bands, 76 irreducible k-points): 5 s on 4 vCPUs (AMD EPYC).", "BoltzTraP2, band interpolation and search for valleys (11 atoms, 7 bands, 76 irreducible k-points): 2 s on 4 vCPUs (AMD EPYC).", "Together these used 46 vCPU-minutes."]}}